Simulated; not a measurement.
{"formula": "Rb8I3BrCl4", "space_group": "R-3m", "property": "electric field gradients and quadrupole couplings", "method": {"name": "r²SCAN+rVV10", "program": "dft", "known_error": "In our tests on 74 crystals, 83 quadrupole couplings of various elements lay typically 10% from the measured ones, and within 25% four times in five, though small ones can be far off."}, "notes": ["The gradients are for atoms at rest. Vzz is the tensor's principal value of largest size. A coupling is the size of eQVzz/h, for the isotope's tabulated quadrupole moment Q (Stone, IAEA, INDC(NDS)-0833, 2021). A site's number counts its element's sites in the structure's order.", "Spin–orbit coupling is left out, which can move the gradients at and beside I. In our tests it moved some heavy elements' by next to nothing, and Bi's in Bi₂Se₃ by over half.", "The remaining notes are on the crystal's structure and ground state.", "The gap of a halide in r²SCAN+rVV10 is typically 25 to 35% too narrow, by our tests.", "With spin–orbit coupling a gap in r²SCAN+rVV10 is usually too narrow, so it needn't be nearer the real one than the gap without."], "structure": {"cell": {"a": 9.696, "c": 23.849}, "sites": [["Rb", "6c", 0, 0, 0.2603], ["Rb", "18h", 0.1628, 0.8372, 0.5913], ["I", "9d", 0.5, 0, 0.5], ["Br", "3b", 0, 0, 0.5], ["Cl", "3a", 0, 0, 0], ["Cl", "9e", 0.5, 0, 0]], "relaxed_in": "r²SCAN+rVV10", "starting_structure": "a calculated one from the Alexandria database"}, "values": {"sites": {"Rb1": {"Vzz_1e21_V_per_m2": 0.41, "asymmetry": 0.0, "isotope": "87Rb", "quadrupole_coupling_size_MHz": 1.32, "highest_NQR_line_MHz": 0.66}, "Rb2": {"Vzz_1e21_V_per_m2": 0.56, "asymmetry": 0.72, "isotope": "87Rb", "quadrupole_coupling_size_MHz": 1.8, "highest_NQR_line_MHz": 0.974}, "I": {"Vzz_1e21_V_per_m2": 3.5, "asymmetry": 0.44, "isotope": "127I", "quadrupole_coupling_size_MHz": 58.2, "highest_NQR_line_MHz": 16.8}, "Br": {"Vzz_1e21_V_per_m2": 2.64, "asymmetry": 0.0, "isotope": "79Br", "quadrupole_coupling_size_MHz": 19.7, "highest_NQR_line_MHz": 9.86}, "Cl1": {"Vzz_1e21_V_per_m2": -0.96, "asymmetry": 0.0, "Vzz_axis": "along c", "isotope": "35Cl", "quadrupole_coupling_size_MHz": 1.89, "highest_NQR_line_MHz": 0.946}, "Cl2": {"Vzz_1e21_V_per_m2": -0.72, "asymmetry": 0.55, "Vzz_axis": "at 52° to its shortest bond (to Rb)", "isotope": "35Cl", "quadrupole_coupling_size_MHz": 1.42, "highest_NQR_line_MHz": 0.743}}}, "ground_state": {"method": "r²SCAN+rVV10", "program": "dft", "energy_above_hull_meV_per_atom": 18, "magnetic_order": "none"}, "notes_on_the_results": {"notes": ["By Löwdin's projections, Cl1's p orbital along the axis of Vzz holds 1.94 electrons, and the two across it 1.94 each on average; Cl2's p orbital along the axis of Vzz holds 1.94 electrons, and the two across it 1.94 each on average. These counts move charge from anions to cations, so they compare only between sites with like neighbours, and to about 0.03 electron. In our tests an imbalance of under 0.2 electron followed the gradient poorly."]}, "run_times": {"this_property": ["r²SCAN+rVV10 single point with electric field gradients (16 atoms, 4×4×4 k-mesh): 36 s on 4 vCPUs (Intel Xeon).", "r²SCAN+rVV10 single point (16 atoms, 4×4×4 k-mesh): 48 s on 4 vCPUs (Intel Xeon).", "Together these used 5.6 vCPU-minutes."]}}